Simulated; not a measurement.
{"formula": "MgWO4", "space_group": "P2/c", "property": "surface energy and band edges", "of": {"face": "(1 1 0)", "termination": "O, with O at 1.12 Å beneath it as cut"}, "method": {"name": "r²SCAN on a slab, with HSE06 for the band edges that are marked so", "program": "dft", "known_error": "In our tests on ten faces, ionisation energies were on average 0.4 eV off in HSE06 and 0.8 in r²SCAN, and up to 1.1 and 1.7 too low (MgO), and seven faces' affinities 0.3 and 0.4 eV off on average, and up to 0.9 and 1.2; the surface energy is untested."}, "notes": ["The band edges are the crystal's own, and leave out the face's states in the gap.", "The cut isn't flat, but goes round some atoms.", "The cut breaks 16.5 Mg–O (2.05 to 2.16 Å) bonds per nm², for the two new faces together.", "The slab is bare and stoichiometric. A learned potential (PET-OMat) chose its cut and starting positions, from which r²SCAN relaxed it, with its middle held. A reconstruction may have been missed.", "The values leave out spin–orbit coupling.", "The remaining notes are on the crystal's structure and ground state.", "In a wide-gap oxide of Ti, V, Nb, Ta, Mo or W, the gap in r²SCAN is typically 0 to 15% below the measured edge of absorption, by our tests."], "caution": "The crystal's structure or ground state is in some doubt; see the notes after the results.", "values": {"surface_energy_J_per_m2": 1.03, "ionisation_energy_eV": 8.78, "electron_affinity_eV": 4.99, "ionisation_energy_hse06_eV": 9.59, "electron_affinity_hse06_eV": 4.72, "gap_at_face_eV": 3.31, "filled_surface_states_above_valence_top_eV": 0.49, "tensile_surface_stress_averaged_over_directions_N_per_m": 1.8, "outer_atoms_move_out_from_slab_middle_A": {"O": 0.15}}, "structure": {"cell": {"a": 4.685, "b": 5.687, "c": 4.923, "beta": 90.5}, "sites": [["Mg", "2e", 0, 0.1712, 0.25], ["W", "2f", 0.5, 0.6827, 0.25], ["O", "4g", 0.243, 0.1229, 0.5995], ["O", "4g", 0.284, 0.3925, 0.0634]], "relaxed_in": "r²SCAN", "starting_structure": "a measured one from the Crystallography Open Database", "slab": {"atoms": 60, "thickness_A": 18.1, "surface_cell": {"a": 4.92, "b": 7.37, "gamma": 89.7}}}, "ground_state": {"method": "r²SCAN", "program": "dft", "energy_above_hull_meV_per_atom": 0, "magnetic_order": "none"}, "notes_on_the_results": {"notes": ["Another cut of this face gives 0.96 J/m².", "The remaining notes are on the crystal's structure and ground state.", "Only estimates put some other structures of this formula higher, so one may still be lower. They rest partly on a stored DFT result in the DFT code's r²SCAN, and partly on a structure that a learned potential relaxed, and DFT didn't."]}, "run_times": {"this_property": ["The learned potential PET-OMat, first guess at the structure, which DFT may not use (12 atoms): 7 s on 4 vCPUs (Intel Xeon).", "The learned potential PET-OMat, screening and relaxations of candidate slabs, 3 runs (at most 128 atoms): from 65 s (1 face) to 9.6 min (14 faces) on 16 vCPUs, summing to 12 min.", "r²SCAN relaxation in a fixed cell, 8 runs (cell with vacuum): from 25 s (36 atoms, 16 k-points, 4 steps) to 3.2 min (36 atoms, 12 k-points, 8 steps) on 16 vCPUs, summing to 11 min.", "r²SCAN single point, 8 runs: from 12 s (12 atoms, 5×5×5 k-mesh) to 45 s (24 atoms, 25 k-points, cell with vacuum) on 4 vCPUs (Intel Xeon), summing to 3.4 min.", "r²SCAN single point, 7 runs (cell with vacuum): from 9 s (36 atoms, 15 k-points) to 25 s (60 atoms, 15 k-points) on 16 vCPUs (AMD EPYC), summing to 1.9 min.", "r²SCAN single point with band energies, 4 runs (cell with vacuum): from 19 s (36 atoms, 25 k-points, bands at 38 k-points) to 56 s (60 atoms, 15 k-points, bands at 29 k-points) on 16 vCPUs (AMD EPYC), summing to 2.7 min.", "r²SCAN single point with band energies, 2 runs (12 atoms, bands at 1 k-point): 5 s (48 k-points) and 6 s (54 k-points) on 4 vCPUs (Intel Xeon).", "HSE06 single point with band energies (12 atoms, 48 k-points, bands at 4 k-points): 82 s on 16 vCPUs (Intel Xeon).", "HSE06 single point, 4 runs (cell with vacuum): from 37 s (24 atoms, 9 k-points) to 3.5 min (36 atoms, 6 k-points) on 16 vCPUs (AMD EPYC), summing to 9.4 min.", "Together these used 11 vCPU-hours.", "These runs were for 4 cuts of its faces together."]}}